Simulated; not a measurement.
{"formula": "Y12Co6Al", "space_group": "Im-3", "property": "magnetic ground state among collinear orders", "method": {"name": "r²SCAN", "program": "dft", "known_error": "On metals of V to Ni other than oxides and halides in our tests, it told rightly whether a magnet has a net moment or is an antiferromagnet in 82 of 96, made strong magnets' net moments 14% too large on average, and gave moments to 13 of 22 that have no magnetic order. Its competing phases and elements may have used any of our builds. Put on one zero, their energies agreed within 0.13 meV per atom in nine of ten, but about one magnetic run in fifty ended in another state."}, "notes": ["The moments are spins alone, and a site's is that within a sphere whose radius is about 0.4 of its atom's shortest bond.", "Moments that are too large can reverse the polarisation's sign, as they do in iron.", "r²SCAN puts the magnetic metals Cr, Fe and Co too low in energy beside many of their compounds, so one that has been made can seem unstable, most of all where that element is among its competing phases.", "In our tests r²SCAN made most magnetic metals' net moments too large, a few by over half. A weak moment can be several times too large, and even a large one may not be real."], "caution": "Some of these results are doubtful; see the notes after them.", "structure": {"cell": {"a": 9.713}, "sites": [["Y", "24g", 0, 0.1905, 0.3006], ["Co", "12e", 0.1116, 0, 0.5], ["Al", "2a", 0, 0, 0]], "relaxed_in": "r²SCAN", "starting_structure": "a calculated one from the Alexandria database"}, "values": {"magnetic_order": "ferrimagnetic", "kind_of_order_is_decided_in_this_method": true, "net_moment_μB_per_formula_unit": 1.15, "magnetisation_T": 0.029, "site_moments_μB": {"Y": -0.13, "Co": 1.04}, "spin_polarisation_at_fermi_level_percent": -39, "list_of_orders": [{"order": "parallel spins on Co", "energy_meV_per_magnetic_atom": 0}, {"order": "spins opposed in none of the Co–Co pairs at 2.17 Å, 1/3 at 3.93 Å and all at 7.38 Å", "energy_meV_per_magnetic_atom": 17.6}, {"order": "spins opposed in none of the Co–Co pairs at 2.17 Å, 2/3 at 3.93 Å and none at 7.38 Å", "energy_meV_per_magnetic_atom": 27}, {"order": "spins opposed in none of the Co–Co pairs at 2.17 Å, all at 3.93 Å and all at 7.38 Å", "energy_meV_per_magnetic_atom": 41}, {"order": "spins opposed in all of the Co–Co pairs at 2.17 Å, half at 3.93 Å and all at 7.38 Å (0.5 μB on Co)", "energy_meV_per_magnetic_atom": 61}]}, "ground_state": {"method": "r²SCAN", "program": "dft", "energy_above_hull_meV_per_atom": 19}, "notes_on_the_results": {"notes": ["By their coarse meshes of k-points, the list's energies can be several meV off.", "The polarisation is averaged over about 0.1 eV, and is negative since it favours the minority spin.", "The sites' moments are largely cancelled by an opposed spin that is spread over the other atoms and between them.", "This is the lowest state found from seven collinear starts. The list's distances and energies, per Co, are from rougher runs with fewer k-points, on the structure relaxed from parallel spins. With the two compared states relaxed and with the full k-points, the best other state whose large spins aren't parallel lies 14.8 meV per Co higher. The list leaves out further states, from +62 up.", "It isn't a half-metal: the minority spin has a gap of 0.08 eV, but the Fermi level lies 0.20 eV below it."]}}